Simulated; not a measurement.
{"material": "amorphous SiO₂/largely crystalline HfO₂ with an oxide layer of 50% Ga and 50% Mo", "family": "dipole layers between amorphous silica and largely crystalline hafnia", "design": {"dopant": "Ga", "codopant": "Mo", "share": 50}, "added_cations_1e14_per_cm2": {"Ga": 3.63, "Mo": 3.63}, "method": "Learned potentials made this structure. NEP89 quenched the two films, and PET-MAD relaxed them, and then, with every mass set to 25 u, melted the middle of the stack at 5000 K, held it at 3200 K for 4.5 ps, cooled it to 1400 K in 9 ps and then to 100 K, and relaxed it. r²SCAN at 500 eV (PAW, Γ point, dipole correction) then relaxed it for up to 12 steps, towards 0.12 eV/Å. Atoms tagged 0 stayed where the potentials put them, and those tagged 2 moved as one body. The undoped stacks' and crystalline oxides' values were calculated beforehand in the DFT code, with the same PAW files. A threshold shift is the vacuum step of a blank, which is the same stack with a layer of HfO₂, less this stack's.", "check_against_measurements": "This method missed its check: for six elements, differences between mean shifts were 0.32 V off, where 0.25 was allowed and predicting no change gives 0.44. That supports a large change's direction, and not its size. The other quantities are unchecked. No measured shift was compared for Ga. No measured shift was compared for Mo.", "limits": "There is no silicon channel, gate metal or fixed charge, and the layer was put at the interface by hand. The potentials have no explicit long-range electrostatics. PET-MAD's energies favour large dipoles more than r²SCAN's do, so it probably exaggerates differences between layers. The slab's free faces can set its gap. The melt's height is fixed by an assumed volume for each oxide, which the added thickness mostly repeats.", "note": "This is one small glass. Its step scatters from glass to glass by 0.6 to 1.2 V, depending on the layer, so only the mean of many is a prediction. A state's shares are as the DFT code divides it among the atoms, and another division would give other shares.", "zero_of_the_shifts": "The blank only adds HfO₂ to HfO₂, which should shift nothing, yet its vacuum step lies 0.26 ± 0.05 V from that of the stack with no layer, for an unknown cause. So the zero of these shifts is unsure by about that much, and those from the blank were mostly more negative than the measured ones.", "threshold_shift_of_all_cells_V": {"mean": -0.004, "standard_error": 0.075, "cells": 128, "mean_from_the_stack_with_no_layer": 0.261}, "r2SCAN": {"vacuum_step_hafnia_less_silica_eV": -3.132, "slab_gap_eV": 2.337, "highest_filled_state_shares": {"Si": 0.03, "O": 0.95, "Hf": 0.0, "Mo": 0.0, "Ga": 0.01}, "lowest_empty_state_shares": {"Si": 0.0, "O": 0.39, "Hf": 0.05, "Mo": 0.53, "Ga": 0.02}, "threshold_shift_V": 1.624, "largest_force_left_eV_per_angstrom": 0.1, "dopants": {"Ga": {"effective_coordination_number": 3.87, "oxygen_bond_angstrom": 1.825, "share_of_its_oxygens_on_Si": 0.31, "share_of_its_oxygens_on_Hf": 0.38}, "Mo": {"effective_coordination_number": 3.84, "oxygen_bond_angstrom": 1.764, "share_of_its_oxygens_on_Si": 0.06, "share_of_its_oxygens_on_Hf": 0.44}}, "Si_O_Si_bridges": 45, "oxygens_on_one_Si": 6, "O_O_bonds": 0}, "structure_from_the_learned_potentials": {"cell_angstrom": [10.5, 10.5, 30.0], "elements": "Si O O O O O O Si O Si O O Si O Si Si O O O O O O O Si O Si Si Si O Si O O Si O Si O O O Si Si O O O O O O Si Si O O O O O O Si Si O O O O O Si Si O O O O Si O Si O Si O Hf Hf O Hf Hf Hf O O Hf Hf O O Hf Hf O Hf O O O O O O O Hf O Hf Hf O O O Hf O O O O O O Hf O O Hf O O O Hf O O O Hf O O O Hf O Hf O O O O O O O Hf Hf O Hf Hf O O O O O Mo O O O O O O Ga O O O Mo Mo O O Mo Ga O Ga O O O Ga O O", "tags": "00010101010100010110011010101001110000010110100111100011001011001011111012222121222122121121212221111221221122111111122222211221112121211221211111111111111111111111111111", "positions_angstrom": [[4.192, 7.309, 6.369], [10.113, 2.678, 7.045], [5.676, 0.878, 5.247], [4.263, 4.804, 12.195], [7.445, 2.252, 6.753], [3.768, 7.35, 12.469], [2.158, 2.069, 6.524], [6.329, 9.073, 11.4], [2.629, 6.923, 6.142], [0.723, 0.672, 11.934], [1.363, 6.406, 8.47], [2.191, 5.867, 10.878], [7.486, 5.762, 8.704], [6.693, 7.176, 8.59], [5.198, 10.013, 6.066], [7.879, 0.365, 9.813], [8.448, 8.192, 6.503], [7.656, 5.1, 10.136], [9.045, 8.143, 12.815], [10.499, 6.681, 6.102], [5.989, 3.708, 5.379], [3.134, 2.842, 10.836], [0.041, 7.458, 10.566], [3.377, 1.341, 7.319], [0.136, 9.747, 11.549], [1.363, 6.176, 6.842], [8.844, 2.33, 12.995], [5.959, 2.256, 6.13], [5.563, 10.227, 12.268], [1.162, 3.162, 7.205], [6.44, 9.789, 7.088], [8.51, 5.67, 12.456], [0.853, 6.166, 10.023], [7.778, 9.841, 11.133], [8.837, 1.728, 7.35], [5.156, 6.067, 6.01], [8.263, 9.516, 8.906], [6.666, 4.734, 7.75], [5.213, 7.354, 9.207], [8.878, 4.764, 11.152], [4.788, 8.552, 5.463], [5.174, 2.349, 12.348], [4.655, 6.2, 10.136], [4.737, 2.256, 7.23], [6.598, 1.286, 10.344], [1.644, 3.34, 8.761], [6.424, 5.077, 6.156], [6.217, 1.2, 11.958], [7.5, 1.434, 12.93], [2.955, 3.109, 13.555], [10.199, 1.459, 12.906], [8.926, 6.031, 8.02], [8.643, 1.626, 8.958], [3.774, 10.405, 6.736], [3.852, 3.258, 12.221], [7.885, 7.07, 12.945], [4.245, 7.67, 7.967], [7.83, 5.786, 5.655], [5.412, 8.717, 10.107], [1.404, 4.589, 6.519], [0.987, 7.564, 13.019], [10.462, 8.218, 12.012], [8.938, 6.659, 6.51], [8.978, 0.225, 6.738], [2.127, 0.481, 12.695], [2.813, 1.052, 8.817], [10.289, 4.966, 10.375], [2.128, 2.177, 9.788], [0.886, 1.51, 10.555], [3.688, 6.113, 11.45], [6.626, 7.65, 12.117], [8.029, 9.513, 7.295], [4.415, 9.542, 21.13], [9.64, 1.452, 24.326], [4.392, 9.285, 23.225], [0.893, 7.846, 24.75], [6.141, 1.45, 24.327], [3.021, 5.808, 16.981], [9.64, 6.701, 24.325], [2.738, 9.643, 19.225], [2.642, 8.169, 22.933], [7.89, 9.288, 23.228], [2.641, 6.698, 24.322], [4.364, 4.311, 21.096], [0.888, 5.406, 24.692], [0.891, 4.035, 23.224], [9.659, 5.735, 20.581], [7.886, 5.408, 24.698], [2.651, 0.52, 20.671], [0.949, 6.873, 20.551], [7.892, 2.6, 24.752], [7.846, 2.551, 17.329], [6.141, 2.921, 22.937], [0.881, 9.559, 21.018], [7.892, 7.85, 24.753], [4.39, 7.847, 24.751], [7.889, 4.038, 23.226], [7.946, 4.362, 21.08], [7.82, 8.322, 19.261], [6.165, 0.3, 20.688], [7.841, 9.548, 21.093], [2.641, 2.918, 22.931], [4.389, 2.597, 24.751], [4.404, 8.312, 19.486], [7.886, 0.159, 24.701], [9.629, 0.199, 22.741], [5.019, 2.101, 17.675], [4.557, 1.546, 20.598], [0.893, 2.597, 24.75], [2.636, 0.194, 22.74], [2.658, 5.74, 20.566], [7.991, 6.877, 20.68], [4.282, 6.866, 20.894], [4.31, 3.146, 19.368], [0.924, 4.345, 20.967], [1.455, 1.203, 15.622], [9.425, 4.66, 18.934], [0.891, 9.285, 23.224], [9.64, 8.173, 22.937], [6.136, 0.198, 22.741], [0.888, 0.156, 24.694], [4.391, 4.036, 23.224], [2.637, 5.444, 22.739], [8.446, 5.145, 16.415], [6.042, 7.078, 19.178], [6.141, 6.698, 24.326], [6.135, 5.447, 22.739], [6.185, 5.62, 20.609], [2.48, 2.129, 19.299], [0.959, 5.288, 17.16], [4.391, 0.156, 24.696], [0.889, 1.484, 21.186], [6.142, 8.172, 22.937], [7.692, 1.545, 20.381], [9.628, 5.448, 22.74], [8.086, 3.154, 19.132], [9.608, 0.483, 20.638], [9.64, 2.923, 22.937], [2.641, 1.449, 24.324], [0.928, 8.534, 19.242], [4.39, 5.405, 24.695], [9.547, 9.574, 19.208], [9.87, 2.06, 19.29], [9.736, 7.142, 18.696], [5.169, 6.118, 16.68], [4.685, 2.649, 16.017], [10.11, 7.209, 15.915], [7.62, 7.802, 17.214], [8.812, 3.253, 11.663], [3.074, 4.674, 18.9], [6.105, 3.418, 15.304], [5.451, 8.672, 15.77], [2.577, 7.611, 13.802], [2.743, 6.61, 15.315], [6.156, 4.124, 19.204], [2.814, 7.188, 18.618], [6.37, 7.291, 16.024], [1.026, 9.933, 15.682], [4.186, 1.232, 15.105], [3.43, 3.856, 16.295], [9.848, 6.053, 17.097], [7.955, 3.436, 15.791], [0.913, 9.225, 17.331], [0.894, 2.837, 19.899], [8.928, 3.159, 14.36], [2.403, 9.204, 14.82], [10.065, 9.763, 14.871], [2.523, 1.469, 14.122], [7.255, 6.847, 14.468], [6.098, 9.584, 19.082]]}, "structure_after_r2SCAN": {"cell_angstrom": [10.5, 10.5, 30.0], "elements": "Si O O O O O O Si O Si O O Si O Si Si O O O O O O O Si O Si Si Si O Si O O Si O Si O O O Si Si O O O O O O Si Si O O O O O O Si Si O O O O O Si Si O O O O Si O Si O Si O Hf Hf O Hf Hf Hf O O Hf Hf O O Hf Hf O Hf O O O O O O O Hf O Hf Hf O O O Hf O O O O O O Hf O O Hf O O O Hf O O O Hf O O O Hf O Hf O O O O O O O Hf Hf O Hf Hf O O O O O Mo O O O O O O Ga O O O Mo Mo O O Mo Ga O Ga O O O Ga O O", "tags": "00010101010100010110011010101001110000010110100111100011001011001011111012222121222122121121212221111221221122111111122222211221112121211221211111111111111111111111111111", "positions_angstrom": [[4.192, 7.309, 6.369], [10.113, 2.678, 7.045], [5.676, 0.878, 5.247], [4.38, 4.769, 12.164], [7.445, 2.252, 6.753], [3.872, 7.301, 12.416], [2.158, 2.069, 6.524], [6.431, 9.049, 11.442], [2.629, 6.923, 6.142], [0.859, 0.624, 11.994], [1.363, 6.406, 8.47], [2.257, 5.769, 10.874], [7.486, 5.762, 8.704], [6.693, 7.176, 8.59], [5.198, 10.013, 6.066], [7.9, 0.366, 9.817], [8.448, 8.192, 6.503], [7.7, 5.096, 10.14], [9.25, 8.184, 12.851], [10.499, 6.681, 6.102], [5.989, 3.708, 5.379], [3.222, 2.86, 10.782], [0.154, 7.363, 10.656], [3.377, 1.341, 7.319], [0.501, 9.632, 11.571], [1.363, 6.176, 6.842], [8.929, 2.287, 12.977], [5.959, 2.256, 6.13], [5.67, 10.188, 12.333], [1.162, 3.162, 7.205], [6.44, 9.789, 7.088], [8.678, 5.691, 12.414], [0.923, 6.093, 10.017], [7.866, 9.844, 11.148], [8.837, 1.728, 7.35], [5.156, 6.067, 6.01], [8.263, 9.516, 8.906], [6.666, 4.734, 7.75], [5.213, 7.354, 9.207], [8.944, 4.737, 11.117], [4.788, 8.552, 5.463], [5.14, 2.27, 12.412], [4.688, 6.15, 10.085], [4.737, 2.256, 7.23], [6.636, 1.28, 10.406], [1.644, 3.34, 8.761], [6.424, 5.077, 6.156], [6.254, 1.187, 12.017], [7.508, 1.508, 13.008], [2.921, 3.191, 13.498], [10.147, 1.247, 12.854], [8.926, 6.031, 8.02], [8.643, 1.626, 8.958], [3.774, 10.405, 6.736], [3.882, 3.251, 12.195], [8.107, 7.091, 12.943], [4.245, 7.67, 7.967], [7.83, 5.786, 5.655], [5.473, 8.663, 10.184], [1.404, 4.589, 6.519], [1.145, 7.443, 13.142], [10.692, 8.145, 12.081], [8.938, 6.659, 6.51], [8.978, 0.225, 6.738], [2.209, 0.534, 12.863], [2.813, 1.052, 8.817], [10.345, 4.899, 10.319], [2.165, 2.189, 9.786], [0.992, 1.514, 10.648], [3.76, 6.051, 11.413], [6.788, 7.665, 12.218], [8.029, 9.513, 7.295], [5.085, 9.413, 21.244], [10.311, 1.329, 24.438], [5.064, 9.162, 23.337], [1.565, 7.723, 24.861], [6.812, 1.327, 24.438], [3.568, 5.814, 17.026], [10.311, 6.578, 24.437], [3.401, 9.54, 19.346], [3.313, 8.046, 23.044], [8.561, 9.165, 23.34], [3.313, 6.575, 24.434], [5.018, 4.185, 21.2], [1.559, 5.282, 24.803], [1.562, 3.912, 23.335], [10.311, 5.599, 20.689], [8.557, 5.285, 24.81], [3.317, 0.415, 20.782], [1.581, 6.734, 20.646], [8.564, 2.477, 24.864], [8.468, 2.407, 17.413], [6.813, 2.798, 23.049], [1.552, 9.43, 21.131], [8.564, 7.726, 24.864], [5.062, 7.723, 24.863], [8.561, 3.915, 23.338], [8.61, 4.223, 21.198], [8.48, 8.19, 19.369], [6.826, 0.169, 20.795], [8.504, 9.419, 21.208], [3.313, 2.795, 23.043], [5.06, 2.474, 24.862], [5.061, 8.18, 19.598], [8.558, 0.036, 24.813], [10.3, 0.076, 22.853], [5.481, 2.03, 17.693], [5.234, 1.42, 20.664], [1.565, 2.474, 24.862], [3.308, 0.071, 22.852], [3.312, 5.614, 20.647], [8.66, 6.747, 20.804], [4.924, 6.745, 20.999], [4.966, 3.039, 19.45], [1.596, 4.21, 21.087], [1.819, 1.16, 15.785], [10.102, 4.497, 19.061], [1.563, 9.162, 23.336], [10.311, 8.05, 23.049], [6.808, 0.074, 22.852], [1.559, 0.032, 24.805], [5.062, 3.912, 23.336], [3.309, 5.321, 22.851], [9.038, 4.994, 16.562], [6.717, 6.942, 19.326], [6.813, 6.575, 24.437], [6.806, 5.324, 22.851], [6.853, 5.477, 20.72], [3.132, 2.036, 19.443], [1.561, 5.198, 17.288], [5.063, 0.032, 24.808], [1.543, 1.356, 21.307], [6.814, 8.048, 23.049], [8.351, 1.41, 20.471], [10.3, 5.325, 22.852], [8.747, 3.006, 19.21], [10.267, 0.346, 20.745], [10.312, 2.799, 23.049], [3.313, 1.326, 24.435], [1.603, 8.41, 19.344], [5.062, 5.281, 24.807], [10.209, 9.441, 19.329], [10.53, 1.904, 19.387], [10.333, 7.006, 18.786], [5.628, 6.388, 16.81], [5.15, 2.623, 16.046], [10.691, 7.074, 15.992], [8.204, 7.779, 17.303], [8.884, 3.235, 11.668], [3.769, 4.591, 18.967], [6.625, 3.347, 15.423], [6.152, 8.911, 15.821], [2.782, 7.517, 13.832], [3.156, 6.6, 15.384], [6.83, 3.984, 19.316], [3.408, 7.096, 18.769], [6.911, 7.444, 16.096], [1.434, 9.875, 15.815], [4.474, 1.349, 15.051], [3.992, 3.926, 16.276], [10.44, 5.934, 17.189], [8.477, 3.323, 15.882], [1.559, 9.086, 17.441], [1.53, 2.711, 20.011], [9.228, 3.118, 14.322], [2.691, 9.144, 14.805], [10.39, 9.676, 15.182], [2.716, 1.575, 14.208], [7.641, 6.838, 14.535], [6.75, 9.455, 19.196]]}, "run_times": ["melt and quench of 2 cells with the learned potential PET-MAD, 64 runs (170 atoms): 2,516 to 6,238 s each on 4 vCPUs (AMD EPYC, Intel Xeon).", "r²SCAN relaxation, 128 runs (170 atoms): 104 to 777 s each on 16 vCPUs (AMD EPYC, Intel Xeon).", "HSE06 single point, 4 runs (170 atoms): 717 to 987 s each on 16 vCPUs (AMD EPYC, Intel Xeon)."]}